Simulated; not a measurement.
{"formula": "CrP3O9", "space_group": "P-6c2", "property": "electric field gradients and quadrupole couplings", "method": {"name": "r²SCAN+U (U = 1 eV on Cr)", "program": "dft", "known_error": "In our tests on 74 crystals, none a known magnet or with a U, 83 quadrupole couplings lay typically 10% from the measured ones, but small ones can be far off, and in four salts with nearly degenerate d orbitals Fe's Mössbauer splittings were mostly 1.6 to 3 times too large."}, "notes": ["The gradients are for atoms at rest. Vzz is the tensor's principal value of largest size. A coupling is the size of eQVzz/h, for the isotope's tabulated quadrupole moment Q (Stone, IAEA, INDC(NDS)-0833, 2021). A site's number counts its element's sites in the structure's order.", "The gradients are those of the magnetic state, whose order, uneven filling of the orbitals or slight distortion can give a site a gradient or an asymmetry that the structure's symmetry forbids. Where it makes a site's atoms differ, the largest is given. An NQR line leaves out the hyperfine field of that order, which would split it.", "The remaining notes are on the crystal's structure and ground state.", "In our tests on oxides, the gap in r²SCAN with a U missed measured ones by 0.5 eV on average, and was about as often too wide as too narrow.", "r²SCAN+U can choose the wrong magnetic order, or give one to a crystal that really has none."], "caution": "Some of these results are doubtful; see the notes after them.", "structure": {"cell": {"a": 6.527, "c": 9.551}, "sites": [["Cr", "2a", 0, 0, 0], ["P", "6k", 0.1097, 0.3793, 0.25], ["O", "6k", 0.0902, 0.6118, 0.25], ["O", "12l", 0.0046, 0.2512, 0.1168]], "relaxed_in": "r²SCAN+U (U = 1 eV on Cr)", "starting_structure": "a calculated one from the Materials Project"}, "values": {"sites": {"Cr": {"Vzz_1e21_V_per_m2": 0.083, "asymmetry": 0.03, "isotope": "53Cr", "quadrupole_coupling_size_MHz": 0.301, "highest_NQR_line_MHz": 0.15}, "P": {"Vzz_1e21_V_per_m2": 6.76, "asymmetry": 0.91}, "O1": {"Vzz_1e21_V_per_m2": 14.2, "asymmetry": 0.39, "Vzz_axis": "at right angles to c", "isotope": "17O", "quadrupole_coupling_size_MHz": 8.78, "highest_NQR_line_MHz": 2.56}, "O2": {"Vzz_1e21_V_per_m2": 10.0, "asymmetry": 0.35, "Vzz_axis": "towards a neighbouring P", "isotope": "17O", "quadrupole_coupling_size_MHz": 6.2, "highest_NQR_line_MHz": 1.82}}}, "ground_state": {"method": "r²SCAN+U", "program": "dft", "energy_above_hull_meV_per_atom": 19, "magnetic_order": "antiferromagnetic"}, "notes_on_the_results": {"notes": ["By Löwdin's projections, O1's p orbital along the axis of Vzz holds 1.48 electrons, and the two across it 1.81 each on average; O2's p orbital along the axis of Vzz holds 1.54 electrons, and the two across it 1.77 each on average. These counts move charge from anions to cations, so they compare only between sites with like neighbours, and to about 0.03 electron. In our tests such counts followed large changes of a gradient, but not always those of about 10%.", "Where the asymmetry is near 1, Vzz's sign and axis say little.", "The remaining notes are on the crystal's structure and ground state.", "The crystal lies 19 meV per atom above another structure of this formula, a measured one (COD 2106239) in space group P2_1/c."]}, "run_times": {"this_property": ["r²SCAN+U single point with electric field gradients (52 atoms, 72 k-points, spin-polarised): 68 s on 16 vCPUs (AMD EPYC).", "r²SCAN+U single point (52 atoms, 72 k-points, spin-polarised): 78 s on 16 vCPUs (AMD EPYC).", "Together these used 39 vCPU-minutes."]}}